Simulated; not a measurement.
{"formula": "Rh7In", "space_group": "Fm-3m", "property": "relaxed structure and formation energy", "method": {"name": "r²SCAN", "program": "dft", "known_error": "On alloys and other crystals with few anions or none in our tests, it missed measured formation enthalpies by 0.05 eV per atom and volumes by 1.5% on average. Its competing phases and elements may have used any of our builds. Put on one zero, their energies agreed within 0.13 meV per atom in nine of ten, but about one magnetic run in fifty ended in another state."}, "notes": ["A learned potential took the relaxation's first steps, and DFT finished it. No distortion of lower symmetry was looked for, except any that an order of spins or orbitals brings, so the crystal may be unstable against one.", "The hull is built from a list of measured and predicted phases of these elements, in the same method. Most of those were relaxed by a learned potential and then loosely by DFT, which in a few left the potential's cell as it was.", "In our tests the cohesive energies of 22 transition metals missed by 0.4 eV per atom on average, and a compound carries its elements' errors in proportion.", "The states at the Fermi level are averaged over about 0.1 eV.", "A label such as Rh1 counts that element's sites, in the structure's order.", "The formation energy is relative to fcc Rh and tetragonal In.", "Our list of phases has no other structure of this formula, so none was compared."], "values": {"formation_energy_eV_per_atom": -0.099, "energy_above_hull_meV_per_atom": 30, "cohesive_energy_eV_per_atom": 5.16, "band_gap_eV": 0.0, "states_at_fermi_level_per_eV_per_atom": 0.92, "unenhanced_sommerfeld_coefficient_mJ_per_K2_per_mol_of_atoms": 2.18, "density_g_per_cm3": 12.08, "volume_Å3_per_atom": 14.35, "magnetic_order": "none", "dimensions_of_bonding": 3, "is_polar": false, "nearest_neighbours_Å": {"Rh–In": 2.73, "Rh–Rh": 2.73}, "neighbours": {"Rh1": "12 Rh at 2.73 Å [cuboctahedron]", "Rh2": "10 Rh at 2.73 Å and 2 In at 2.73 Å [cuboctahedron]", "In": "12 Rh at 2.73 Å [cuboctahedron]"}, "lowest_mixture_of_other_formulas": [{"formula": "Rh", "share_of_atoms": 0.75}, {"formula": "RhIn", "space_group": "Pm-3m", "share_of_atoms": 0.25, "formation_energy_eV_per_atom": -0.515, "structure_is_from": "the Materials Project"}], "energy_above_that_mixture_meV_per_atom": 30}, "structure": {"cell": {"a": 7.715}, "sites": [["Rh", "4a", 0, 0, 0], ["Rh", "24d", 0, 0.25, 0.25], ["In", "4b", 0.5, 0.5, 0.5]], "relaxed_in": "r²SCAN", "before_relaxation": {"source": "a calculated one from the Alexandria database", "space_group": "Fm-3m", "cell": {"a": 7.792}, "sites": [["Rh", "4a", 0, 0, 0], ["Rh", "24d", 0, 0.25, 0.25], ["In", "4b", 0.5, 0.5, 0.5]]}}, "notes_on_the_results": {"notes": ["The relaxed crystal is itself among the listed phases, one from Alexandria.", "No lower state came from starting with parallel or opposed spins."]}, "run_times": {"relaxation_and_ground_state": ["The learned potential PET-MAD, first guess at the structure, which DFT may not use (8 atoms): 11 s on 4 vCPUs (Intel Xeon).", "r²SCAN single point, 14 runs: from 4 s (8 atoms, 432 k-points, light settings) to 33 s (16 atoms, 216 k-points, spin-polarised, light settings) on 4 vCPUs, summing to 2.8 min.", "r²SCAN single point (16 atoms, 216 k-points, spin-polarised, light settings): 15 s on 16 vCPUs (AMD EPYC).", "r²SCAN relaxation (8 atoms, 7×7×7 k-mesh, 5 steps): 8 s on 4 vCPUs (Intel Xeon 6975P-C).", "r²SCAN single point with band energies (8 atoms, 7×7×7 k-mesh, bands at 72 k-points): 8 s on 4 vCPUs (Intel Xeon 6975P-C).", "Together these used 17 vCPU-minutes."]}}